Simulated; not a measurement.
{"material": "amorphous SiO₂/largely crystalline HfO₂ with an oxide layer of 50% Mg and 50% W", "family": "dipole layers between amorphous silica and largely crystalline hafnia", "design": {"dopant": "Mg", "codopant": "W", "share": 50}, "added_cations_1e14_per_cm2": {"Mg": 3.63, "W": 3.63}, "method": "Learned potentials made this structure. NEP89 quenched the two films, and PET-MAD relaxed them, and then, with every mass set to 25 u, melted the middle of the stack at 5000 K, held it at 3200 K for 4.5 ps, cooled it to 1400 K in 9 ps and then to 100 K, and relaxed it. r²SCAN at 500 eV (PAW, Γ point, dipole correction) then relaxed it for up to 12 steps, towards 0.12 eV/Å. Atoms tagged 0 stayed where the potentials put them, and those tagged 2 moved as one body. The undoped stacks' and crystalline oxides' values were calculated beforehand in the DFT code, with the same PAW files. A threshold shift is the vacuum step of a blank, which is the same stack with a layer of HfO₂, less this stack's.", "check_against_measurements": "This method missed its check: for six elements, differences between mean shifts were 0.32 V off, where 0.25 was allowed and predicting no change gives 0.44. That supports a large change's direction, and not its size. The other quantities are unchecked. No measured shift was compared for W.", "limits": "There is no silicon channel, gate metal or fixed charge, and the layer was put at the interface by hand. The potentials have no explicit long-range electrostatics. PET-MAD's energies favour large dipoles more than r²SCAN's do, so it probably exaggerates differences between layers. The slab's free faces can set its gap. The melt's height is fixed by an assumed volume for each oxide, which the added thickness mostly repeats.", "note": "This is one small glass. Its step scatters from glass to glass by 0.6 to 1.2 V, depending on the layer, so only the mean of many is a prediction. A state's shares are as the DFT code divides it among the atoms, and another division would give other shares.", "zero_of_the_shifts": "The blank only adds HfO₂ to HfO₂, which should shift nothing, yet its vacuum step lies 0.26 ± 0.05 V from that of the stack with no layer, for an unknown cause. So the zero of these shifts is unsure by about that much, and those from the blank were mostly more negative than the measured ones. This layer's mean shift is negative from the blank and positive from the stack with no layer, so the calculation doesn't show which way it moves a threshold.", "threshold_shift_of_all_cells_V": {"mean": -0.218, "standard_error": 0.084, "cells": 128, "mean_from_the_stack_with_no_layer": 0.047}, "r2SCAN": {"vacuum_step_hafnia_less_silica_eV": -1.174, "slab_gap_eV": 3.17, "highest_filled_state_shares": {"O": 0.95, "Si": 0.0, "Hf": 0.05, "W": 0.0, "Mg": 0.0}, "lowest_empty_state_shares": {"O": 0.39, "Si": 0.0, "Hf": 0.06, "W": 0.55, "Mg": 0.0}, "threshold_shift_V": 0.167, "largest_force_left_eV_per_angstrom": 0.099, "dopants": {"Mg": {"effective_coordination_number": 4.16, "oxygen_bond_angstrom": 1.98, "share_of_its_oxygens_on_Si": 0.36, "share_of_its_oxygens_on_Hf": 0.36}, "W": {"effective_coordination_number": 4.56, "oxygen_bond_angstrom": 1.843, "share_of_its_oxygens_on_Si": 0.1, "share_of_its_oxygens_on_Hf": 0.65}}, "Si_O_Si_bridges": 44, "oxygens_on_one_Si": 8, "O_O_bonds": 0}, "structure_from_the_learned_potentials": {"cell_angstrom": [10.5, 10.5, 29.0], "elements": "O Si O Si O O O O O O Si O Si O O O O Si O Si O O O Si O O Si O O O O Si Si Si O O Si O Si O O O O O O O Si Si Si O Si O Si Si O Si O O O O Si O Si Si O O O O O O Si O O Hf O O Hf Hf Hf Hf O Hf O O Hf O Hf Hf Hf Hf O Hf O O O Hf O O Hf Hf O O O O O O O O O O O Hf Hf O O O O O Hf O Hf Hf O Hf Hf O O O Hf O O O O O O O Hf O O O O O O O O O O W O Mg O Mg O O O O O Mg O W O W O O W O O Mg", "tags": "011100111010010010100100011001100000111000110001110100000111101111111011211212222112122221111221122112222122121211212221211211122221121111121211111111111111111111111111", "positions_angstrom": [[3.092, 1.121, 7.467], [2.071, 1.202, 12.858], [2.764, 5.315, 9.812], [6.118, 7.434, 10.312], [2.183, 6.984, 5.675], [3.866, 6.94, 7.716], [1.87, 2.402, 9.319], [10.395, 6.842, 10.485], [2.476, 0.327, 11.594], [9.058, 6.115, 8.385], [1.693, 9.682, 10.783], [5.565, 9.463, 7.308], [1.804, 0.98, 8.432], [0.456, 4.583, 9.28], [3.583, 2.873, 5.653], [0.832, 9.074, 6.314], [9.531, 2.646, 10.418], [8.568, 6.41, 6.874], [1.943, 10.101, 9.255], [7.041, 9.083, 7.87], [3.903, 4.361, 7.95], [1.808, 0.275, 14.166], [1.005, 6.893, 7.987], [4.42, 4.039, 6.435], [9.868, 6.897, 5.985], [5.341, 6.187, 9.581], [7.188, 0.859, 11.509], [9.535, 0.22, 5.306], [8.294, 2.97, 7.935], [9.223, 3.612, 12.869], [4.928, 8.13, 11.262], [8.001, 0.454, 5.839], [0.483, 0.132, 6.041], [3.167, 1.306, 5.862], [6.786, 10.088, 5.101], [8.024, 4.979, 6.252], [0.371, 7.921, 11.581], [4.612, 3.966, 11.559], [6.163, 3.564, 11.739], [7.524, 7.674, 7.116], [7.779, 2.079, 5.66], [0.487, 0.898, 7.487], [6.786, 8.61, 9.379], [6.714, 4.352, 13.101], [7.997, 10.326, 7.368], [5.934, 3.531, 6.642], [3.774, 6.914, 6.072], [8.098, 2.69, 9.565], [1.805, 3.948, 9.918], [10.238, 7.584, 13.003], [7.532, 3.424, 6.584], [3.384, 4.846, 13.726], [3.947, 5.738, 8.823], [5.308, 9.598, 5.711], [4.627, 8.132, 5.36], [0.841, 7.464, 6.463], [4.285, 0.281, 5.294], [7.435, 1.224, 9.917], [7.225, 7.079, 11.396], [0.509, 1.777, 12.736], [9.625, 2.306, 12.014], [4.343, 5.45, 5.608], [0.024, 6.124, 9.048], [3.27, 3.833, 12.526], [7.115, 3.751, 10.396], [2.013, 8.177, 11.373], [1.939, 3.813, 11.539], [0.08, 9.496, 11.09], [8.609, 1.08, 12.285], [1.712, 0.873, 5.229], [8.182, 4.306, 13.916], [6.592, 9.948, 11.861], [3.623, 3.071, 21.893], [7.947, 9.412, 15.797], [3.724, 10.291, 16.519], [8.823, 8.318, 23.847], [0.61, 8.617, 17.588], [10.12, 3.067, 23.475], [2.209, 8.319, 22.374], [4.872, 3.067, 23.477], [6.344, 10.067, 22.085], [0.207, 1.194, 15.126], [2.674, 4.795, 17.234], [8.872, 6.566, 21.889], [8.367, 10.244, 19.721], [8.823, 1.32, 23.847], [10.12, 6.566, 23.475], [10.121, 10.066, 23.476], [7.457, 1.317, 22.372], [0.595, 3.996, 17.339], [2.767, 8.261, 20.356], [3.43, 2.955, 19.615], [5.186, 6.48, 18.864], [8.872, 10.066, 21.89], [3.574, 8.32, 23.85], [7.798, 2.092, 16.686], [1.982, 9.871, 18.59], [3.574, 4.824, 23.851], [2.208, 4.82, 22.376], [3.442, 6.51, 19.752], [5.015, 4.004, 19.117], [0.764, 4.817, 23.897], [3.574, 1.32, 23.85], [8.824, 4.819, 23.848], [1.095, 6.569, 22.086], [9.969, 4.605, 18.988], [8.874, 3.067, 21.889], [6.017, 8.316, 23.895], [9.926, 9.848, 18.642], [6.345, 3.067, 22.086], [7.418, 1.442, 20.251], [4.871, 10.066, 23.476], [0.744, 1.011, 18.69], [7.888, 8.305, 20.186], [6.016, 1.317, 23.898], [9.467, 8.276, 16.227], [1.094, 3.067, 22.088], [1.095, 10.069, 22.087], [7.458, 4.817, 22.372], [4.384, 1.281, 18.773], [2.207, 1.318, 22.376], [8.87, 6.496, 19.685], [9.658, 2.33, 17.731], [7.457, 8.318, 22.372], [3.525, 10.108, 19.799], [2.53, 4.803, 20.202], [2.326, 1.271, 20.304], [3.623, 10.068, 21.892], [4.871, 6.566, 23.475], [6.344, 6.567, 22.085], [3.623, 6.57, 21.891], [7.676, 4.818, 20.292], [8.73, 0.722, 15.317], [0.766, 8.318, 23.899], [0.621, 2.979, 15.614], [9.937, 1.393, 20.11], [8.742, 3.072, 19.72], [5.867, 1.546, 16.438], [1.814, 2.74, 18.339], [0.766, 1.316, 23.899], [0.67, 5.697, 16.084], [6.016, 4.816, 23.897], [5.164, 9.442, 18.857], [10.45, 7.276, 18.859], [6.028, 9.15, 16.314], [6.176, 1.986, 12.091], [7.554, 0.134, 17.734], [2.449, 6.387, 16.416], [7.467, 8.781, 13.952], [8.266, 7.175, 12.938], [7.673, 6.213, 18.066], [5.015, 5.448, 14.548], [3.178, 2.305, 13.141], [5.728, 4.992, 16.463], [5.758, 6.968, 13.635], [0.711, 0.202, 16.668], [8.012, 3.408, 15.238], [2.903, 9.362, 15.016], [2.481, 7.296, 17.998], [5.271, 0.014, 17.306], [7.35, 3.458, 18.13], [5.714, 8.574, 12.9], [4.412, 9.374, 13.746], [3.903, 6.808, 15.544], [6.232, 5.074, 18.13], [1.554, 8.028, 15.705], [8.648, 5.801, 14.253], [10.214, 6.942, 14.903]]}, "structure_after_r2SCAN": {"cell_angstrom": [10.5, 10.5, 29.0], "elements": "O Si O Si O O O O O O Si O Si O O O O Si O Si O O O Si O O Si O O O O Si Si Si O O Si O Si O O O O O O O Si Si Si O Si O Si Si O Si O O O O Si O Si Si O O O O O O Si O O Hf O O Hf Hf Hf Hf O Hf O O Hf O Hf Hf Hf Hf O Hf O O O Hf O O Hf Hf O O O O O O O O O O O Hf Hf O O O O O Hf O Hf Hf O Hf Hf O O O Hf O O O O O O O Hf O O O O O O O O O O W O Mg O Mg O O O O O Mg O W O W O O W O O Mg", "tags": "011100111010010010100100011001100000111000110001110100000111101111111011211212222112122221111221122112222122121211212221211211122221121111121211111111111111111111111111", "positions_angstrom": [[3.092, 1.121, 7.467], [1.989, 1.132, 12.825], [2.765, 5.306, 9.815], [6.102, 7.408, 10.262], [2.183, 6.984, 5.675], [3.866, 6.94, 7.716], [1.871, 2.384, 9.326], [10.394, 6.775, 10.483], [2.43, 0.292, 11.55], [9.058, 6.115, 8.385], [1.667, 9.639, 10.736], [5.565, 9.463, 7.308], [1.804, 0.98, 8.432], [0.467, 4.556, 9.222], [3.583, 2.873, 5.653], [0.832, 9.074, 6.314], [9.461, 2.628, 10.39], [8.568, 6.41, 6.874], [1.937, 10.073, 9.216], [7.041, 9.083, 7.87], [3.903, 4.361, 7.95], [1.665, 0.152, 14.077], [1.005, 6.893, 7.987], [4.42, 4.039, 6.435], [9.868, 6.897, 5.985], [5.364, 6.141, 9.537], [7.127, 0.802, 11.472], [9.535, 0.22, 5.306], [8.294, 2.97, 7.935], [9.101, 3.506, 12.855], [4.871, 8.085, 11.159], [8.001, 0.454, 5.839], [0.483, 0.132, 6.041], [3.167, 1.306, 5.862], [6.786, 10.088, 5.101], [8.024, 4.979, 6.252], [0.331, 7.894, 11.548], [4.514, 3.862, 11.524], [6.079, 3.512, 11.692], [7.524, 7.674, 7.116], [7.779, 2.079, 5.66], [0.487, 0.898, 7.487], [6.794, 8.6, 9.372], [6.603, 4.332, 13.034], [7.997, 10.326, 7.368], [5.934, 3.531, 6.642], [3.774, 6.914, 6.072], [8.034, 2.661, 9.542], [1.798, 3.937, 9.904], [10.164, 7.584, 12.964], [7.532, 3.424, 6.584], [3.283, 4.771, 13.708], [3.947, 5.738, 8.823], [5.308, 9.598, 5.711], [4.627, 8.132, 5.36], [0.841, 7.464, 6.463], [4.285, 0.281, 5.294], [7.37, 1.189, 9.881], [7.178, 7.034, 11.358], [0.449, 1.733, 12.644], [9.549, 2.244, 11.969], [4.343, 5.45, 5.608], [0.028, 6.099, 9.03], [3.186, 3.756, 12.511], [7.02, 3.71, 10.346], [1.975, 8.148, 11.37], [1.867, 3.797, 11.523], [0.045, 9.453, 11.011], [8.573, 0.976, 12.218], [1.712, 0.873, 5.229], [8.052, 4.242, 13.857], [6.484, 9.916, 11.829], [3.323, 2.876, 21.764], [7.746, 9.288, 15.751], [3.492, 10.103, 16.4], [8.524, 8.122, 23.719], [0.381, 8.428, 17.473], [9.82, 2.871, 23.347], [1.909, 8.124, 22.246], [4.572, 2.872, 23.348], [6.044, 9.872, 21.956], [-0.004, 1.022, 14.987], [2.489, 4.579, 17.049], [8.573, 6.371, 21.761], [8.101, 10.048, 19.584], [8.523, 1.124, 23.718], [9.82, 6.371, 23.346], [9.822, 9.87, 23.348], [7.158, 1.122, 22.243], [0.333, 3.834, 17.24], [2.501, 8.067, 20.224], [3.154, 2.771, 19.493], [4.978, 6.339, 18.825], [8.572, 9.87, 21.761], [3.275, 8.124, 23.722], [7.544, 1.967, 16.552], [1.723, 9.686, 18.453], [3.274, 4.628, 23.723], [1.908, 4.625, 22.247], [3.196, 6.309, 19.651], [4.724, 3.868, 19.058], [0.465, 4.622, 23.769], [3.274, 1.125, 23.721], [8.524, 4.623, 23.719], [0.795, 6.374, 21.958], [9.695, 4.428, 18.913], [8.574, 2.872, 21.76], [5.717, 8.121, 23.767], [9.663, 9.667, 18.492], [6.046, 2.871, 21.958], [7.141, 1.243, 20.129], [4.572, 9.871, 23.348], [0.471, 0.832, 18.565], [7.633, 8.114, 20.054], [5.716, 1.121, 23.769], [9.255, 8.129, 16.112], [0.795, 2.872, 21.959], [0.795, 9.874, 21.959], [7.159, 4.622, 22.243], [4.095, 1.122, 18.637], [1.907, 1.123, 22.247], [8.637, 6.307, 19.572], [9.377, 2.178, 17.646], [7.158, 8.122, 22.244], [3.253, 9.916, 19.668], [2.228, 4.625, 20.073], [2.041, 1.074, 20.17], [3.323, 9.873, 21.763], [4.571, 6.371, 23.347], [6.044, 6.371, 21.956], [3.324, 6.374, 21.763], [7.354, 4.64, 20.148], [8.508, 0.591, 15.223], [0.466, 8.122, 23.771], [0.338, 2.801, 15.532], [9.66, 1.195, 19.989], [8.458, 2.877, 19.599], [5.625, 1.398, 16.318], [1.532, 2.577, 18.225], [0.466, 1.121, 23.771], [0.45, 5.551, 16.044], [5.716, 4.62, 23.769], [4.933, 9.309, 18.758], [10.208, 7.106, 18.749], [5.815, 9.0, 16.211], [6.162, 1.949, 12.083], [7.308, -0.004, 17.616], [2.281, 6.201, 16.311], [7.313, 8.683, 13.886], [8.21, 7.147, 12.886], [7.455, 6.042, 17.954], [4.909, 5.379, 14.525], [3.086, 2.235, 13.136], [5.49, 4.849, 16.433], [5.576, 6.895, 13.541], [0.465, 0.046, 16.537], [7.812, 3.358, 15.178], [2.712, 9.171, 14.882], [2.262, 7.082, 17.9], [5.032, -0.138, 17.19], [7.067, 3.265, 18.04], [5.592, 8.508, 12.833], [4.26, 9.3, 13.643], [3.746, 6.717, 15.498], [6.0, 4.922, 18.102], [1.36, 7.841, 15.583], [8.546, 5.732, 14.168], [10.104, 6.835, 14.827]]}, "run_times": ["melt and quench of 2 cells with the learned potential PET-MAD, 64 runs (168 atoms): 2,163 to 6,279 s each on 4 vCPUs (AMD EPYC, Intel Xeon).", "r²SCAN relaxation, 128 runs (168 atoms): 108 to 1,215 s each on 16 vCPUs (AMD EPYC, Intel Xeon).", "HSE06 single point, 4 runs (168 atoms): 489 to 774 s each on 16 vCPUs (AMD EPYC)."]}